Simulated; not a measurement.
{"title": "an adsorbed CoCl₂ taking Cl from the terrace, and leaving as CoCl₃, on Co(0001) with 1 Cl on the cell's terrace", "sort": "a metal adatom's uptake of a ligand, and its desorption", "process": "chemical etching, by neutral molecules or atoms in a vacuum, with no ions, light or solvent", "equation": "*CoCl₂ + *Cl → CoCl₃(g)", "notation": "A star marks an atom or group that is bound to the metal, and (g) one molecule in the gas. The adatom is written with every ligand that touches it, whether or not that also touches the terrace.", "surface": "Co(0001), with one Co adatom as *CoCl₂, and 1 further Cl on the terrace in each cell (1.2 per nm²). A learned potential relaxed 240 arrangements, and DFT 3 of the lowest that have just those ligands on the adatom, a further Cl near it and a whole terrace. The lowest that kept those ligands and the terrace in DFT began the search for paths. But the energies count from a form that r²SCAN+rVV10 puts about 0.05 eV lower. It came from a later check, which compared the minima that DFT had already met with any new ones that a learned potential proposed and DFT relaxed, with the further Cl at any distance. Another may be lower still.", "series": [{"series": "A metal's adatom takes a ligand from the terrace and desorbs (the element that it takes: Cl; the atoms of that element that it already has: 2; its other ligands, which are O atoms: 0; the atoms of that element on the cell's terrace: 1)", "what_changes": "the metal and its face", "here": "Co on Co(0001)"}, {"series": "A metal's adatom takes a ligand from the terrace and desorbs (the metal and its face: Co on Co(0001); the atoms of that element that it already has: 2; its other ligands, which are O atoms: 0; the atoms of that element on the cell's terrace: 1)", "what_changes": "the element that it takes", "here": "Cl"}, {"series": "A metal's adatom takes a ligand from the terrace and desorbs (the metal and its face: Co on Co(0001); the element that it takes: Cl; its other ligands, which are O atoms: 0; the atoms of that element on the cell's terrace: 1)", "what_changes": "the atoms of that element that it already has", "here": 2}, {"series": "A metal's adatom takes a ligand from the terrace and desorbs (the metal and its face: Co on Co(0001); the element that it takes: Cl; the atoms of that element that it already has: 2; its other ligands, which are O atoms: 0)", "what_changes": "the atoms of that element on the cell's terrace", "here": 1}], "method": {"slab": "The slab was cut from the bulk crystal, with 4 atomic layers. The lowest 2 are held at the bulk's places. For this record DFT relaxed all but the 32 held atoms of the slab's 68 (Co₆₅Cl₃), in a periodic cell of 9.85 by 9.85 Å at 120° (0.84 nm²) that is 22.5 Å high.", "dft": "Plane-wave PAW DFT, with a cutoff of 510 eV (around which the plane waves fade out), a 3×3 mesh of k-points shifted from Γ by 0.5 and 0.5 of a step, Gaussian smearing of 0.2 eV and a dipole correction. Each gas is one molecule in a box, at the same cutoff. Structures were converged on r²SCAN+rVV10's own forces, to 0.03 eV/Å unless a doubt says otherwise, by our optimiser, in which a learned potential only chooses the next point. Each energy is then a single point with a search for lower electronic states, magnetic ones included. That search keeps the metal's magnetic order.", "search": "Paths were searched with the potential PET-OMat (PET-OMat-S 1.0, learned from PBE with spin), with D3(BJ) added. From 2 choices of reacting atoms it relaxed 95 poses with the bonds half made, tried to climb from 4 of them to saddles, and drove the bonds from 10 other starts, and found 11 paths, repeats included. The choices were of these sorts: with Cl pulled along the terrace; with Cl pulled off the terrace. One of the lowest paths was then tried in DFT. Each saddle has a negative curvature in DFT, and was followed down on both sides. A lower path, or another reaction altogether, may exist. Beside those counts, a second search from 22 new starts, with another learned potential, offered DFT one further path. DFT's choice at that stage came from it. The path from those searches leaves out a move of over 1 Å on the terrace. So a learned potential tried 377 hops, turns and uptakes, in search of a whole route, with any minima that the terrace's symmetry or an exchange of like atoms relates taken as one. DFT sized 2 routes, by a few steps of relaxation at new minima, and across the proposed modes of new saddles. The record gives the best that DFT then followed, with each saddle converged and followed down on both sides. Not every saddle's vibrations were calculated, and at those without, only a few directions were tested for a second negative curvature.", "zero_point_terms": "They are harmonic, from the vibrations of 9 atoms at and around the reacting bonds, with all the others held.", "warnings": "The optimiser's points go through the program's interface for dynamics, which can warn of a trajectory's energy whenever the search jumps to an unrelated structure. A real change of electronic state at a given structure shows against its single point, and is then listed as a doubt."}, "known_errors": ["This sort of step hasn't been checked against measurements. In a related check of 14 measured bonds of H, O, Cl and I atoms to metals, r²SCAN+rVV10 overbound by a mean 12% (28% in the four with a halogen), where RPBE erred by 5%.", "In 25 such steps whose site and path were searched again, from other seeds and harder, the barrier moved by a mean 0.09 eV (16%). It fell by 0.1 to 0.2 eV in four, and rose by 0.1 to 0.5 eV in six. ", "Energies are electronic ones, extrapolated to no smearing, with no zero-point, thermal or entropy terms and no spin–orbit coupling. They hold for this slab and coverage, and the slab's size wasn't varied for this case.", "The adatom stands for one that a step edge, an ion or earlier etching has supplied, and the cost of making it isn't included. Real metals often etch through a thicker reacted layer, or as dimers and trimers, which weren't calculated."], "doubts": ["The leaving molecule has an open shell, for which semilocal DFT without spin–orbit coupling is less sure. That bears only on the energies to the gas.", "Some of these results are doubtful; see the notes after them."], "reacting_bonds": {"mechanism_searched": "The adatom binds one more Cl, which may also stay bound to the terrace. The path ends at the adsorbed CoCl₃, if that has a minimum, and the desorption is then given only as an energy.", "bonds_to_form": ["Co65–Cl68"], "bonds_free_to_break_or_stay": ["Co53–Cl68", "Co57–Cl68", "Co58–Cl68"]}, "outcome": "Two saddles were found on the path. The step's largest rise is from the surface before the step to the products apart. The barrier's saddle is that of the approach across the terrace, with the new bond's atoms still 3.7 Å apart. At the path's end the new ligand is on 3 terrace atoms.", "values": [{"quantity": "barrier", "definition": "The energy of saddle 2 less that of the surface before the step. It's the path's largest rise from a minimum to a later saddle.", "eV": {"r²SCAN+rVV10": 0.28}, "zero_point_term_to_add_eV": {"r²SCAN+rVV10": -0.01}}, {"quantity": "reverse barrier", "definition": "The energy of saddle 2 less that of the path's end. It's the largest such rise on the way back from the path's end, from a minimum that has the new bond, and before any clearly lower one that lacks it.", "eV": {"r²SCAN+rVV10": 0.21, "rev-vdW-DF2": 0.07, "RPBE": 0.01}, "agreement": "The slab's 2 methods with dispersion span 0.14 eV, or 67% of r²SCAN+rVV10's value.", "zero_point_term_to_add_eV": {"r²SCAN+rVV10": 0.0}}, {"quantity": "largest rise", "definition": "Each method's own largest rise from one state to a later one, between the reactants and the products, among the states that it calculated. In r²SCAN+rVV10 it's from the surface before the step to the products apart.", "eV": {"r²SCAN+rVV10": 4.54, "rev-vdW-DF2": 4.26, "RPBE": 2.65}, "agreement": "The slab's 2 methods with dispersion span 0.28 eV, or 6% of r²SCAN+rVV10's value.", "zero_point_term_to_add_eV": {"r²SCAN+rVV10": -0.02}}, {"quantity": "reaction energy", "definition": "The energy of the products apart less that of the surface before the step. It's negative where the step releases energy. The surface after was relaxed from an earlier path's end, and may not be in its lowest form.", "eV": {"r²SCAN+rVV10": 4.54, "rev-vdW-DF2": 4.26, "RPBE": 2.65}, "agreement": "The slab's 2 methods with dispersion agree on the sign, and span 0.28 eV, or 6% of r²SCAN+rVV10's value. RPBE, without dispersion, has the same sign as r²SCAN+rVV10.", "zero_point_term_to_add_eV": {"r²SCAN+rVV10": -0.02}}, {"quantity": "reaction energy before anything leaves", "definition": "The energy of the path's end less that of the surface before the step. The path's end may not be the adsorbed product's lowest form.", "eV": {"r²SCAN+rVV10": 0.07}, "zero_point_term_to_add_eV": {"r²SCAN+rVV10": -0.01}}, {"quantity": "desorption energy of what leaves", "definition": "The energy of the products apart less that of the path's end. It includes the surface's relaxation afterwards, and no barrier to it was searched for. The path's end may not be the adsorbed product's lowest form.", "eV": {"r²SCAN+rVV10": 4.47, "rev-vdW-DF2": 3.86}, "zero_point_term_to_add_eV": {"r²SCAN+rVV10": -0.02}}], "rate_constants": {"about": "log₁₀ of rates in s⁻¹ over one saddle at one site, by harmonic transition-state theory. Each takes its method's energies, and r²SCAN+rVV10's quantum vibrations of the atoms that the zero-point terms cover, with those under 50 cm⁻¹ raised to that. The spread is that of the methods with dispersion. It isn't the whole error, since tunnelling, other paths, anharmonic motion and the other atoms' entropy are left out. None is given where a barrier is too low for the theory, or from a molecule that the method binds by under 3kT. They haven't been checked against measurements, and aren't rates of growth or etching.", "tables": [{"of": "From the surface before the step over saddle 2. The products lie above this saddle, so the whole step can be far slower.", "rates": [{"celsius": 25, "log10_per_second": {"r²SCAN+rVV10": 7.9, "rev-vdW-DF2": 4.6, "RPBE": 3.6}, "spread_in_decades": 3.3}, {"celsius": 250, "log10_per_second": {"r²SCAN+rVV10": 9.9, "rev-vdW-DF2": 8.0, "RPBE": 7.5}, "spread_in_decades": 1.9}, {"celsius": 600, "log10_per_second": {"r²SCAN+rVV10": 11.0, "rev-vdW-DF2": 9.9, "RPBE": 9.5}, "spread_in_decades": 1.1}]}, {"of": "Backwards from the path's end over saddle 2.", "rates": [{"celsius": 25, "log10_per_second": {"r²SCAN+rVV10": 8.9, "rev-vdW-DF2": 11.4, "RPBE": null}, "spread_in_decades": 2.5}, {"celsius": 250, "log10_per_second": {"r²SCAN+rVV10": 10.5, "rev-vdW-DF2": 11.9, "RPBE": null}, "spread_in_decades": 1.4}, {"celsius": 600, "log10_per_second": {"r²SCAN+rVV10": 11.3, "rev-vdW-DF2": 12.1, "RPBE": null}, "spread_in_decades": 0.8}]}]}, "notes": ["A separate search found no form of the adsorbed product that lies more than 0.05 eV below the path's end in r²SCAN+rVV10."], "states": {"about": "All of these are r²SCAN+rVV10's, unless a key names another method. An atom's number is its place in the cell, and a bonded neighbour is any atom within about 1.3 times the sum of the covalent radii, which at a saddle can be a mere contact. Energies count from the surface before the step, with any arriving gas far away. An imaginary wavenumber is from DFT's curvature along a direction that the optimiser's model gave, so its size is a lower limit. Atoms' moments are Hirshfeld's. Where a molecule has no bound empty level, its LUMO is a state of its box. A d band's centre is taken from 10 eV below the Fermi level to 5 eV above. The dipole is the whole cell's, and is positive where its positive end is on top.", "in_order": [{"state": "the surface before the step", "is": "a minimum", "energy_eV": 0.0, "lengths_Å": {"Co65–Cl68": 4.87, "Co53–Cl68": 2.34, "Co57–Cl68": 2.34, "Co58–Cl68": 2.34}, "bonded_neighbours_Å": {"Co53": "Cl68 2.34, 9 Co at 2.42 to 2.55", "Co57": "Cl68 2.34, 9 Co at 2.39 to 2.55", "Co58": "Cl68 2.34, 9 Co at 2.38 to 2.53", "Co65": "Cl66 2.21, Cl67 2.28, Co60 2.28, Co59 2.34, Co64 2.62, Co55 2.65", "Cl68": "Co58 2.34, Co57 2.34, Co53 2.34"}, "bader_charges_e": {"Co53": 0.13, "Co57": 0.14, "Co58": 0.14, "Co65": 0.56, "Cl68": -0.56}, "moments_muB": {"cell": 117.9, "Co53": 1.79, "Co57": 1.8, "Co58": 1.8, "Co65": 2.08, "Cl68": 0.09}, "work_function_eV": 4.96, "d_band_centres_from_the_fermi_level_eV": {"Co53": -1.83, "Co57": -1.87, "Co58": -1.85, "Co65": -2.09}, "cell's_moment_by_method_muB": {"r²SCAN+rVV10": 117.9, "rev-vdW-DF2": 108.5, "RPBE": 109.6}, "dipole_e_Å": 0.09}, {"state": "the path's start", "is": "a minimum", "energy_eV": 0.0, "lengths_Å": {"Co65–Cl68": 4.87, "Co53–Cl68": 2.34, "Co57–Cl68": 2.34, "Co58–Cl68": 2.34}}, {"state": "saddle 1", "is": "a saddle", "energy_eV": 0.15, "lengths_Å": {"Co65–Cl68": 4.81, "Co53–Cl68": 2.34, "Co57–Cl68": 2.33, "Co58–Cl68": 2.35}, "angles_deg": {"Co53–Cl68–Co65": 93, "Co57–Cl68–Co65": 57, "Co58–Cl68–Co65": 122}, "imaginary_wavenumber_per_cm": 62, "bonded_neighbours_Å": {"Co53": "Cl68 2.34, 9 Co at 2.42 to 2.55", "Co57": "Cl68 2.33, 9 Co at 2.40 to 2.53", "Co58": "Cl68 2.35, 9 Co at 2.39 to 2.55", "Co65": "Cl66 2.24, Cl67 2.37, Co60 2.33, Co59 2.35, Co55 2.44", "Cl68": "Co57 2.33, Co53 2.34, Co58 2.35"}, "bader_charges_e": {"Co53": 0.13, "Co57": 0.13, "Co58": 0.13, "Co65": 0.54, "Cl68": -0.56}, "moments_muB": {"cell": 117.66, "Co53": 1.79, "Co57": 1.8, "Co58": 1.81, "Co65": 2.02, "Cl68": 0.09}, "work_function_eV": 4.85, "dipole_e_Å": 0.14}, {"state": "intermediate 1", "is": "a minimum", "energy_eV": 0.08, "lengths_Å": {"Co65–Cl68": 4.89, "Co53–Cl68": 2.35, "Co57–Cl68": 2.33, "Co58–Cl68": 2.35}, "other_bonds_since_the_reactants": "Co51–Cl67, Co60–Cl66 and Co61–Cl66 formed, and Co64–Co65 parted"}, {"state": "saddle 2", "is": "a saddle", "energy_eV": 0.28, "lengths_Å": {"Co65–Cl68": 3.71, "Co53–Cl68": 2.36, "Co57–Cl68": 2.35, "Co58–Cl68": 2.34}, "angles_deg": {"Co53–Cl68–Co65": 91, "Co57–Cl68–Co65": 55, "Co58–Cl68–Co65": 121}, "imaginary_wavenumber_per_cm": 45, "bonded_neighbours_Å": {"Co53": "Cl68 2.36, 9 Co at 2.41 to 2.54", "Co57": "Cl68 2.35, 9 Co at 2.43 to 2.56", "Co58": "Cl68 2.34, 9 Co at 2.41 to 2.56", "Co65": "Co60 2.19, Co55 2.68, Co56 2.71, Cl66 2.25, Cl67 2.27", "Cl68": "Co58 2.34, Co57 2.35, Co53 2.36"}, "bader_charges_e": {"Co53": 0.13, "Co57": 0.16, "Co58": 0.12, "Co65": 0.56, "Cl68": -0.58}, "moments_muB": {"cell": 117.56, "Co53": 1.8, "Co57": 1.83, "Co58": 1.79, "Co65": 1.9, "Cl68": 0.09}, "work_function_eV": 4.68, "dipole_e_Å": 0.22, "other_bonds_since_the_reactants": "Co51–Cl67, Co56–Co65 and Co61–Cl66 formed, and Co59–Co65 and Co64–Co65 parted"}, {"state": "the path's end", "is": "a minimum", "energy_eV": 0.07, "lengths_Å": {"Co65–Cl68": 2.39, "Co53–Cl68": 2.45, "Co57–Cl68": 2.42, "Co58–Cl68": 2.6}, "bonded_neighbours_Å": {"Co53": "9 Co at 2.42 to 2.52, Cl68 2.45", "Co57": "10 Co at 2.39 to 2.51, Cl68 2.42", "Co58": "9 Co at 2.43 to 2.52, Cl68 2.60", "Co65": "Cl67 2.33, Cl66 2.37, Cl68 2.39, Co60 2.37, Co56 2.41, Co57 2.45", "Cl68": "Co65 2.39, Co57 2.42, Co53 2.45, Co58 2.60"}, "bader_charges_e": {"Co53": 0.12, "Co57": 0.1, "Co58": 0.09, "Co65": 0.63, "Cl68": -0.59}, "moments_muB": {"cell": 117.62, "Co53": 1.8, "Co57": 1.8, "Co58": 1.83, "Co65": 2.01, "Cl68": 0.09}, "work_function_eV": 4.63, "dipole_e_Å": 0.24, "other_bonds_since_the_reactants": "Co51–Cl67, Co56–Co65, Co57–Co65, Co60–Cl66 and Co61–Cl66 formed, and Co55–Co65, Co59–Co65 and Co64–Co65 parted"}, {"state": "the surface after the step", "is": "a minimum", "bonded_neighbours_Å": {"Co53": "9 Co at 2.39 to 2.46", "Co57": "9 Co at 2.39 to 2.46", "Co58": "9 Co at 2.39 to 2.46"}, "bader_charges_e": {"Co53": -0.02, "Co57": -0.02, "Co58": -0.02}, "moments_muB": {"cell": 114.57, "Co53": 1.8, "Co57": 1.8, "Co58": 1.8}, "work_function_eV": 5.11, "cell's_moment_by_method_muB": {"r²SCAN+rVV10": 114.6, "rev-vdW-DF2": 106.6, "RPBE": 107.5}, "dipole_e_Å": 0.02}, {"state": "the leaving gas", "is": "a molecule of CoCl₃", "lengths_Å": {"Co65–Cl68": 2.08}, "bonded_neighbours_Å": {"Co65": "Cl67 2.08, Cl68 2.08, Cl66 2.08", "Cl68": "Co65 2.08"}, "bader_charges_e": {"Co65": 1.3, "Cl68": -0.43}, "moments_muB": {"molecule": 4.0, "Co65": 2.8, "Cl66": 0.4, "Cl67": 0.4, "Cl68": 0.4}, "homo_lumo_gap_eV": {"r²SCAN+rVV10": 2.01}}]}, "structures": {"about": "Positions in Å of the reacting groups and the atoms that hold them, with the vacuum along +z. The minima and saddles are r²SCAN+rVV10's. The slab is periodic in its plane, so two bonded atoms may be printed a cell apart.", "the path's start": "Co51 -1.26 4.97 11.98; Co53 -1.28 9.22 12.05; Co55 1.27 4.98 12.17; Co56 0.01 7.10 12.04; Co57 1.27 9.24 12.04; Co58 -0.01 11.41 12.06; Co59 3.70 4.92 11.92; Co60 2.47 7.18 11.86; Co61 3.70 9.26 11.96; Co64 4.89 7.09 12.26; Co65 3.02 6.11 13.81; Cl66 5.02 6.61 14.58; Cl67 0.78 6.02 14.24; Cl68 0.01 9.94 13.87", "saddle 1": "Co51 -1.26 4.97 12.04; Co53 -1.28 9.23 12.05; Co55 1.25 4.95 12.08; Co56 -0.01 7.11 12.03; Co57 1.25 9.24 12.02; Co58 0.00 11.43 12.07; Co59 3.71 4.95 11.95; Co60 2.44 7.16 11.88; Co61 3.70 9.26 12.00; Co64 4.92 7.09 12.16; Co65 2.66 5.91 13.83; Cl66 4.06 7.56 14.38; Cl67 0.31 5.82 14.10; Cl68 0.01 9.93 13.88", "saddle 2": "Co51 -1.28 4.96 12.04; Co53 -1.28 9.24 12.06; Co55 1.24 4.96 12.11; Co56 -0.02 7.10 12.05; Co57 1.25 9.20 12.10; Co58 0.00 11.43 12.07; Co59 3.67 4.98 12.00; Co60 2.47 7.12 11.79; Co61 3.70 9.26 12.07; Co64 4.93 7.10 12.10; Co65 1.94 6.83 13.90; Cl66 3.88 7.94 14.20; Cl67 -0.03 5.74 14.12; Cl68 -0.03 9.98 13.91", "the path's end": "Co51 -1.28 4.97 12.06; Co53 -1.27 9.23 12.06; Co55 1.26 4.97 12.07; Co56 -0.05 7.11 11.98; Co57 1.24 9.25 12.01; Co58 0.01 11.41 12.06; Co59 3.70 4.95 11.96; Co60 2.49 7.09 11.96; Co61 3.70 9.29 12.06; Co64 4.94 7.09 12.07; Co65 1.28 7.69 13.90; Cl66 3.62 7.96 14.07; Cl67 -0.02 5.76 14.08; Cl68 0.06 9.75 14.06"}, "notes_on_the_results": {"doubts": ["At saddle 2 none of the step's own bonds is clearly forming or breaking: each is either well beyond a bond's length or little changed by the unstable mode, in which Co65 moves most. So it's either a very loose saddle or that of another motion on the way, such as a group's turning. Values that rest on it are this path's, and a better path may lie lower."]}, "run_times": ["search for an adatom's site with the learned potential PET-OMat and D3(BJ), 2 runs (68 atoms): 200 to 548 s each on 16 vCPUs (AMD EPYC, Intel Xeon).", "r²SCAN+rVV10 relaxation, with the learned potential PET-OMat choosing the steps, 11 runs (64 to 68 atoms): 372 to 2,052 s each on 16 vCPUs (AMD EPYC, AMD EPYC 9755, Intel Xeon, Intel Xeon 6975P-C).", "r²SCAN+rVV10 single point, with a search for lower electronic states, 22 runs (64 to 68 atoms): 236 to 1,314 s each on 16 vCPUs (AMD EPYC, AMD EPYC 9755, Intel Xeon, Intel Xeon 6975P-C).", "r²SCAN+rVV10 relaxations of a molecule in the DFT code, from several shapes and spins (4 atoms): 3,241 s on 8 vCPUs (AMD EPYC).", "search for the step's paths with the learned potential PET-OMat and D3(BJ), 2 runs (68 atoms): 743 to 1,733 s each on 16 vCPUs (AMD EPYC, Intel Xeon).", "starts for a second search with the learned potential PET-OMat and D3(BJ), 2 runs (68 atoms): 156 to 228 s each on 8 vCPUs (AMD EPYC).", "searches for saddles and their ends with a learned potential, and not DFT, 9 runs (68 atoms): 12 to 59 s each on one shared H100.", "single points on a second search's paths with the learned potential PET-OMat and D3(BJ), 2 runs (68 atoms): 24 to 41 s each on 4 vCPUs (AMD EPYC, Intel Xeon).", "r²SCAN+rVV10 search for saddles and their ends in the DFT code, with the learned potential PET-OMat choosing the steps, 3 runs (68 atoms): 5,441 to 6,879 s each on 16 vCPUs (AMD EPYC).", "r²SCAN+rVV10 relaxation of a molecule in the DFT code, with the learned potential PET-MAD choosing the steps, 3 runs (4 atoms): 56 to 75 s each on 8 vCPUs (AMD EPYC).", "r²SCAN+rVV10 single point of a molecule in the DFT code, with a search for lower electronic states, 3 runs (4 atoms): 28 to 38 s each on 8 vCPUs (AMD EPYC).", "rev-vdW-DF2 single point of a molecule in the DFT code, with a search for lower electronic states, 2 runs (4 atoms): 26 to 91 s each on 8 vCPUs (AMD EPYC, Intel Xeon).", "RPBE single point of a molecule in the DFT code, with a search for lower electronic states, 2 runs (4 atoms): 16 to 18 s each on 8 vCPUs (AMD EPYC, Intel Xeon).", "rev-vdW-DF2 single point, with a search for lower electronic states, 2 runs (68 atoms): 288 to 299 s each on 16 vCPUs (AMD EPYC 9755).", "RPBE single point, with a search for lower electronic states, 2 runs (68 atoms): 259 to 456 s each on 16 vCPUs (AMD EPYC 9755, Intel Xeon 6975P-C).", "rev-vdW-DF2 single points on 3 structures in the DFT code, with a search for lower electronic states, 2 runs (68 atoms): 673 to 686 s each on 16 vCPUs (AMD EPYC, Intel Xeon 6975P-C).", "RPBE single points on 3 structures in the DFT code, with a search for lower electronic states, 2 runs (68 atoms): 537 to 728 s each on 16 vCPUs (AMD EPYC, Intel Xeon 6975P-C).", "r²SCAN+rVV10 force constants by finite differences in the DFT code, 10 runs (64 to 68 atoms): 1,017 to 9,224 s each on 16 vCPUs (AMD EPYC, AMD EPYC 9755, Intel Xeon).", "r²SCAN+rVV10 force constants by finite differences in the DFT code, 2 runs (4 atoms): 151 to 161 s each on 8 vCPUs (AMD EPYC, Intel Xeon).", "rev-vdW-DF2 single points on 4 structures in the DFT code, with a search for lower electronic states (68 atoms): 1,110 s on 16 vCPUs (AMD EPYC 9755).", "RPBE single points on 4 structures in the DFT code, with a search for lower electronic states (68 atoms): 1,197 s on 16 vCPUs (AMD EPYC 9755).", "relaxations with a learned potential, and not DFT (68 atoms): 1 s on one shared H100.", "r²SCAN+rVV10 rough relaxation of a proposed saddle across its mode in the DFT code, with the learned potential PET-OMat choosing the steps, 4 runs (68 atoms): 666 to 867 s each on 16 vCPUs (AMD EPYC 9755, Intel Xeon 6975P-C).", "r²SCAN+rVV10 rough relaxation of a proposed minimum in the DFT code, with the learned potential PET-OMat choosing the steps, 3 runs (68 atoms): 747 to 836 s each on 16 vCPUs (AMD EPYC 9755)."]}